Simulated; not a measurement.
{"formula": "Y2TiRh2", "space_group": "C2/c", "property": "relaxed structure and formation energy", "method": {"name": "r²SCAN", "program": "dft", "known_error": "On alloys and other crystals with few anions or none in our tests, it missed measured formation enthalpies by 0.05 eV per atom and volumes by 1.5% on average. Its competing phases and elements may have used any of our builds. Put on one zero, their energies agreed within 0.13 meV per atom in nine of ten, but about one magnetic run in fifty ended in another state."}, "notes": ["A learned potential took the relaxation's first steps, and DFT finished it. No distortion of lower symmetry was looked for, except any that an order of spins or orbitals brings, so the crystal may be unstable against one.", "The hull is built from a list of measured and predicted phases of these elements, in the same method. Most of those were relaxed by a learned potential and then loosely by DFT, which in a few left the potential's cell as it was.", "In our tests the cohesive energies of 22 transition metals missed by 0.4 eV per atom on average, and a compound carries its elements' errors in proportion.", "The states at the Fermi level are averaged over about 0.1 eV.", "The formation energy is relative to hcp Y (ferromagnetic in r²SCAN, unlike the real metal; the moments lower that metal by about 40 meV per Y atom), ω-Ti (lower in r²SCAN than its usual form) and fcc Rh.", "Our list of phases has no other structure of this formula, so none was compared."], "caution": "Some of these results are doubtful; see the notes after them.", "structure": {"cell": {"a": 10.229, "b": 5.719, "c": 7.328, "beta": 102.5}, "sites": [["Y", "8f", 0.1484, 0.1236, 0.1491], ["Ti", "4e", 0, 0.6066, 0.25], ["Rh", "8f", 0.1312, 0.362, 0.5005]], "relaxed_in": "r²SCAN", "before_relaxation": {"source": "a calculated one from the Alexandria database", "space_group": "C2/c", "cell": {"a": 10.227, "b": 5.722, "c": 7.4, "beta": 102.35}, "sites": [["Y", "8f", 0.1479, 0.1245, 0.1477], ["Ti", "4e", 0, 0.6093, 0.25], ["Rh", "8f", 0.1316, 0.3625, 0.5004]]}}, "values": {"formation_energy_eV_per_atom": -0.737, "energy_above_hull_meV_per_atom": 20, "cohesive_energy_eV_per_atom": 5.5, "band_gap_eV": 0.0, "states_at_fermi_level_per_eV_per_atom": 0.81, "unenhanced_sommerfeld_coefficient_mJ_per_K2_per_mol_of_atoms": 1.9, "density_g_per_cm3": 6.85, "volume_Å3_per_atom": 20.93, "magnetic_order": "antiferromagnetic", "kind_of_order_is_decided_in_this_method": false, "net_moment_μB_per_formula_unit": 0.0, "dimensions_of_bonding": 3, "is_polar": false, "nearest_neighbours_Å": {"Ti–Rh": 2.46, "Y–Rh": 2.95}, "neighbours": {"Y": "6 Rh at 2.95 to 3.14 Å, 4 Ti at 3.31 to 3.51 Å and 5 Y (1 at 3.62, 1 at 3.63 and 3 at 3.65 Å)", "Ti": "4 Rh (2 at 2.46 and 2 at 2.50 Å) and 8 Y at 3.31 to 3.51 Å", "Rh": "2 Ti at 2.46 and 2.50 Å (102° apart), 2 Rh at 2.75 and 3.11 Å and 6 Y at 2.95 to 3.14 Å"}, "shortest_distances_of_other_pairs_Å": {"Ti–Ti": 3.86}, "lowest_mixture_of_other_formulas": [{"formula": "Y5Rh3", "space_group": "P4/ncc", "share_of_atoms": 0.4, "formation_energy_eV_per_atom": -0.737, "structure_is_by_analogy": true}, {"formula": "Ti2Rh", "space_group": "I4/mmm", "share_of_atoms": 0.3, "formation_energy_eV_per_atom": -0.667, "structure_is_from": "the Materials Project"}, {"formula": "YRh", "space_group": "Pm-3m", "share_of_atoms": 0.3, "formation_energy_eV_per_atom": -0.874, "structure_is_from": "the Materials Project"}], "energy_above_that_mixture_meV_per_atom": 20}, "notes_on_the_results": {"notes": ["The magnetic order is undecided, since the lowest states are too close to rank with confidence. DFT often gives a metal weak moments that the real one lacks, so this one's may not be real."]}, "run_times": {"relaxation_and_ground_state": ["The learned potential PET-MAD, first guess at the structure, which DFT may not use (10 atoms): 14 s on 4 vCPUs (Intel Xeon).", "r²SCAN single point, 2 runs (10 atoms): 13 s (144 k-points, light settings) and 17 s (48 k-points, spin-polarised) on 4 vCPUs (AMD EPYC).", "r²SCAN single point, 17 runs (spin-polarised): from 9 s (10 atoms, 144 k-points, light settings) to 7.1 min (40 atoms, 60 k-points, light settings) on 16 vCPUs, summing to 18 min.", "r²SCAN relaxation, 3 runs (spin-polarised): from 34 s (10 atoms, 200 k-points, 6 steps) to 79 s (20 atoms, 100 k-points, 5 steps) on 16 vCPUs (AMD EPYC), summing to 2.5 min.", "r²SCAN single point (20 atoms, 72 k-points, spin-polarised, light settings): 65 s on 16 vCPUs (AMD EPYC).", "r²SCAN single point with band energies (20 atoms, 240 k-points, bands at 298 k-points, spin-polarised): 3.1 min on 16 vCPUs (AMD EPYC).", "Together these used 6.5 vCPU-hours."]}}